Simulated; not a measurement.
{"formula": "Mn4SnTe8", "space_group": "R-3m", "property": "magnetic ground state among collinear orders", "method": {"name": "r²SCAN+rVV10", "program": "dft", "known_error": "On metals of V to Ni other than oxides and halides in our tests, it told rightly whether a magnet has a net moment or is an antiferromagnet in 82 of 96, made strong magnets' net moments 14% too large on average, and gave moments to 13 of 22 that have no magnetic order. Its competing phases and elements may have used any of our builds. Put on one zero, their energies agreed within 0.13 meV per atom in nine of ten, but about one magnetic run in fifty ended in another state."}, "notes": ["The moments are spins alone, and a site's is that within a sphere whose radius is about 0.4 of its atom's shortest bond.", "A label such as Mn1 counts that element's sites, in the structure's order.", "The values with spin–orbit coupling rest on a further run, with no atom moved and the spins started along c. All the others leave it out.", "The polarisation is averaged over about 0.1 eV.", "Moments that are too large can reverse the polarisation's sign, as they do in iron.", "In our tests, without rVV10, r²SCAN made most magnetic metals' net moments too large, a few by over half. A weak moment can be several times too large, and even a large one may not be real."], "caution": "Some of these results are doubtful; see the notes after them.", "values": {"magnetic_order": "ferromagnetic", "kind_of_order_is_decided_in_this_method": true, "net_moment_μB_per_formula_unit": 14.07, "magnetisation_T": 0.43, "site_moments_μB": {"Mn1": 4.04, "Mn2": 3.84, "Sn": 0.05, "Te1": -0.23, "Te2": -0.17}, "spin_polarisation_at_fermi_level_percent": 87, "with_spin_orbit": {"sizes_of_spin_moments_μB": {"Mn": {"from": 3.85, "to": 4.05}, "Te": 0.17}, "net_spin_moment_μB_per_formula_unit": 14.31}, "without_it_on_the_same_k_points": {"sizes_of_spin_moments_μB": {"Mn": {"from": 3.84, "to": 4.05}, "Te": 0.18}, "net_spin_moment_μB_per_formula_unit": 14.15}, "list_of_orders": [{"order": "parallel spins", "energy_meV_per_magnetic_atom": 0}, {"order": "spins opposed in none of the Mn1–Mn2 pairs at 3.94 Å, none of the Mn2–Mn2 pairs at 3.94 Å and half of the Mn1–Mn2 pairs at 7.38 Å", "energy_meV_per_magnetic_atom": 40}, {"order": "spins opposed in 1/3 of the Mn1–Mn2 pairs at 3.94 Å, 2/3 of the Mn2–Mn2 pairs at 3.94 Å and 1/3 of the Mn1–Mn2 pairs at 7.38 Å", "energy_meV_per_magnetic_atom": 54}, {"order": "spins opposed in all of the Mn1–Mn2 pairs at 3.94 Å, none of the Mn2–Mn2 pairs at 3.94 Å and all of the Mn1–Mn2 pairs at 7.38 Å", "energy_meV_per_magnetic_atom": 81}]}, "structure": {"cell": {"a": 7.911, "c": 20.911}, "sites": [["Mn", "3a", 0, 0, 0], ["Mn", "9e", 0.5, 0, 0], ["Sn", "3b", 0, 0, 0.5], ["Te", "6c", 0, 0, 0.26], ["Te", "18h", 0.1652, 0.8348, 0.0743]], "relaxed_in": "r²SCAN+rVV10", "starting_structure": "a calculated one from the Alexandria database"}, "ground_state": {"method": "r²SCAN+rVV10", "program": "dft", "energy_above_hull_meV_per_atom": 53}, "notes_on_the_results": {"notes": ["By their coarse meshes of k-points, the list's energies can be several meV off.", "This is the lowest state found from ten collinear starts. The list's distances and energies, per Mn, are from rougher runs with fewer k-points, on the structure relaxed from parallel spins. With the two compared states relaxed and with the full k-points, the best other state of short period (spins opposed in none of the Mn1–Mn2 pairs at 3.94 Å, none of Mn2–Mn2 at 3.94 Å and all of Mn1–Mn2 at 7.38 Å) lies 70 meV per Mn higher. An order that turns over less often, as with two layers up and two down, or unevenly, as with one spin in four, lies closer to parallel spins, at +40 meV per Mn in the rougher runs, but isn't counted as the best other state. At least one more order whose period is longer than the shortest in its direction lies closer too, and isn't counted either. The list leaves out further states, from +68 up.", "It isn't a half-metal: the minority spin has a gap of 0.62 eV, but the Fermi level lies 0.21 eV below it."]}}